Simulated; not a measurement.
{"series": "The residual resistivity of NiAl (CsCl type) with Mg on sites of Al", "what_changes": "their number", "about": "These values are gathered from the members' own records, and the series may have further members that aren't given here. A pair of members is compared in the methods that have both. The methods disagree on it if two put it in opposite orders, each by more than any stated margin, and it's otherwise too close to tell if one is within that margin. Signs are counted likewise. A percentage is null where the mean size is within the margin. Agreement between methods doesn't show that they're right.", "quantities": [{"quantity": "the residual resistivity, in µΩ·cm", "methods_and_checks": ["The Kubo–Greenwood formula on plane-wave DFT in VASP, with our own extrapolation from an added scattering rate η to none, in three random supercells of about 200 sites, with their atoms at rest after relaxations by a learned potential and then PBEsol. The cells' scatter leaves a value unsure by several per cent or more, in all the methods alike, so close members' order is unsure. We didn't calculate whether a crystal would hold so much disorder. We compared about 680 of our results with about 3 defects for each 100 sites, in PBEsol, with the dilute limit by another method and program, which they needn't match exactly. In hosts with ample carriers, about 530 defects with no spin gave a median of 0.99 times that limit, with four fifths between 0.78 and 1.22 times, and all between 0.3 and 2.5. Another 70 weak scatterers, whose limit is under 5 µΩ·cm, gave 0.8 to 2.3 times, and 34 that were run with spin 0.2 to 1.9. In semimetals and other hosts with few carriers, 46 gave 0.1 to 3.3 times. That leaves out the cases that we call unresolved and ten whose guests lay in another place, and no larger amount was compared. The functionals share these errors, so their spread is no bound on them. This method narrowly passed its lab check on crystals. r²SCAN (or PBEsol, for three with moments) was off by a factor of 1.32 on average, where our limit for passing is 1.35, against the measured residual resistivities of 21 crystals with 2 to 26% of vacancies or solutes. It gave 0.6 to 1.3 times the measured value, but 3.5 times for one nitride whose perfect crystal is unstable. It put in the right order all ten pairs that differ only in amount, and whose measured values differ by over 20%. None had interstitials or exchanged atoms, and none was of NiAl, TiN, Ru, Mo, Rh or Ir."], "members": [{"member": "6.1 for each 100 of all its sites, which is 12% of its Al sites", "r²SCAN": 4.0, "PBEsol": 3.9, "LDA": 3.9}, {"member": "11.8 for each 100 of all its sites, which is 24% of its Al sites", "r²SCAN": 6.4, "PBEsol": 6.0, "LDA": 5.9}, {"member": "25.0 for each 100 of all its sites, which is 50% of its Al sites", "r²SCAN": 9.8, "PBEsol": 9.3, "LDA": 9.3}], "agreement": {"margin": 2.0, "all methods": {"on_each_member's_sign": {"agree": 3, "disagree": 0}, "on_each_pair's_order": {"agree": 2, "disagree": 0, "too_close_to_tell": 1}}, "PBEsol against r²SCAN": {"on_each_member's_sign": {"agree": 3, "disagree": 0}, "on_each_pair's_order": {"agree": 3, "disagree": 0}, "mean_difference": -0.333, "mean_absolute_difference_as_percent_of_the_mean_size": 5.0, "mean_absolute_difference_in_changes_between_members_as_percent_of_their_mean_size": 6.9}, "LDA against r²SCAN": {"on_each_member's_sign": {"agree": 3, "disagree": 0}, "on_each_pair's_order": {"agree": 2, "disagree": 0, "too_close_to_tell": 1}, "mean_difference": -0.367, "mean_absolute_difference_as_percent_of_the_mean_size": 5.4, "mean_absolute_difference_in_changes_between_members_as_percent_of_their_mean_size": 6.9}}}]}